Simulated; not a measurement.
{"formula": "Hf3MnCo2", "space_group": "P4/mmm", "property": "magnetic moments under pressure", "method": {"name": "r²SCAN, from cells of slightly less and more volume with the shape and atoms relaxed, at 0 K", "program": "dft", "known_error": "In our tests of r²SCAN on three strongly magnetic metals, the net moment's fall with pressure was within 12% of the measured one in two of them, but three times too small in YFe₂, and in 29 crystals whose d ln m/d ln V was 1 or more, another meta-GGA found no magnetic order in half, and typically differed by a factor of two in the rest."}, "notes": ["The values leave out spin–orbit coupling.", "The remaining notes are on the crystal's structure and ground state.", "r²SCAN puts the magnetic metals Cr, Fe and Co too low in energy beside many of their compounds, so one that has been made can seem unstable, most of all where that element is among its competing phases.", "r²SCAN can give a metal moments that are too large, or that the real one lacks, and can choose the wrong order."], "structure": {"cell": {"a": 3.151, "c": 9.498}, "sites": [["Hf", "1a", 0, 0, 0], ["Hf", "2g", 0, 0, 0.3378], ["Mn", "1d", 0.5, 0.5, 0.5], ["Co", "2h", 0.5, 0.5, 0.1652]], "relaxed_in": "r²SCAN", "starting_structure": "a calculated one from the Alexandria database"}, "values": {"log_moment_slope_with_log_volume": 2.19, "hydrostatic_bulk_modulus_GPa": 157}, "ground_state": {"method": "r²SCAN", "program": "dft", "energy_above_hull_meV_per_atom": 47, "magnetic_order": "ferrimagnetic"}, "notes_on_the_results": {"notes": ["With 2% less and more volume (steps of 0.02 in ln V), and the shape and atoms relaxed, in the same magnetic order, the pressure changes by +3.27 and −3.00 GPa, which is a bulk modulus of 157 GPa. Each 1% of volume changes a by 0.32% and c by 0.36%.", "The integral of the spin density's size, which is 0.67 μB per atom, changes by −4.13% when squeezed and by +4.62% when stretched, so d ln m/d ln V is 2.19. The net moment changes by +0.019 and −0.025 μB per formula unit."]}, "run_times": {"this_property": ["r²SCAN relaxation in a fixed cell, 5 runs (6 atoms, 968 k-points, spin-polarised): from 14 s (3 steps) to 23 s (1 step) on 16 vCPUs, summing to 90 s."]}}